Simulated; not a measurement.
{"formula": "Ba2YTaS6", "space_group": "R-3m", "property": "electric field gradients and quadrupole couplings", "method": {"name": "r²SCAN+rVV10", "program": "dft", "known_error": "In our tests on 74 crystals, 83 quadrupole couplings of various elements lay typically 10% from the measured ones, and within 25% four times in five, though small ones can be far off."}, "notes": ["The gradients are for atoms at rest. Vzz is the tensor's principal value of largest size. A coupling is the size of eQVzz/h, for the isotope's tabulated quadrupole moment Q (Stone, IAEA, INDC(NDS)-0833, 2021). A site's number counts its element's sites in the structure's order.", "Spin–orbit coupling is left out, which can move the gradients at and beside Ta. In our tests it moved some heavy elements' by next to nothing, and Bi's in Bi₂Se₃ by over half."], "caution": "Some of these results are doubtful; see the notes after them.", "values": {"sites": {"Ba1": {"Vzz_1e21_V_per_m2": 4.02, "asymmetry": 0.0, "isotope": "137Ba", "quadrupole_coupling_size_MHz": 23.0, "highest_NQR_line_MHz": 11.5}, "Ba2": {"Vzz_1e21_V_per_m2": 3.3, "asymmetry": 0.0, "isotope": "137Ba", "quadrupole_coupling_size_MHz": 18.9, "highest_NQR_line_MHz": 9.43}, "Y": {"Vzz_1e21_V_per_m2": -4.56, "asymmetry": 0.0}, "Ta1": {"Vzz_1e21_V_per_m2": -2.9, "asymmetry": 0.0, "isotope": "181Ta", "quadrupole_coupling_size_MHz": 222, "highest_NQR_line_MHz": 47.6}, "Ta2": {"Vzz_1e21_V_per_m2": -7.72, "asymmetry": 0.0, "isotope": "181Ta", "quadrupole_coupling_size_MHz": 591, "highest_NQR_line_MHz": 127}, "S1": {"Vzz_1e21_V_per_m2": 0.69, "asymmetry": 0.86, "Vzz_axis": "at 26° to its shortest bond (to Ta)", "isotope": "33S", "quadrupole_coupling_size_MHz": 1.16, "highest_NQR_line_MHz": 0.649}, "S2": {"Vzz_1e21_V_per_m2": 1.75, "asymmetry": 0.21, "Vzz_axis": "towards a neighbouring Ta", "isotope": "33S", "quadrupole_coupling_size_MHz": 2.94, "highest_NQR_line_MHz": 1.48}}}, "structure": {"cell": {"a": 6.977, "c": 37.166}, "sites": [["Ba", "6c", 0, 0, 0.1338], ["Ba", "6c", 0, 0, 0.2993], ["Y", "6c", 0, 0, 0.4137], ["Ta", "3a", 0, 0, 0], ["Ta", "3b", 0, 0, 0.5], ["S", "18h", 0.1616, 0.8384, 0.0379], ["S", "18h", 0.1665, 0.8335, 0.4616]], "relaxed_in": "r²SCAN+rVV10", "starting_structure": "a calculated one from the Alexandria database"}, "ground_state": {"method": "r²SCAN+rVV10", "program": "dft", "energy_above_hull_meV_per_atom": 99, "magnetic_order": "none"}, "notes_on_the_results": {"notes": ["By Löwdin's projections, S1's p orbital along the axis of Vzz holds 1.56 electrons, and the two across it 1.60 each on average; S2's p orbital along the axis of Vzz holds 1.55 electrons, and the two across it 1.59 each on average. These counts move charge from anions to cations, so they compare only between sites with like neighbours, and to about 0.03 electron. In our tests an imbalance of under 0.2 electron followed the gradient poorly.", "Where the asymmetry is near 1, Vzz's sign and axis say little.", "The remaining notes are on the crystal's structure and ground state.", "At its size, the gap in r²SCAN+rVV10 is typically 20 to 40% too narrow, by our tests, and can be under half the real one."]}, "run_times": {"this_property": ["r²SCAN+rVV10 single point with electric field gradients (20 atoms, 81 k-points): 14 s on 16 vCPUs (Intel Xeon).", "r²SCAN+rVV10 single point (20 atoms, 81 k-points): 13 s on 16 vCPUs (AMD EPYC).", "Together these used 7.2 vCPU-minutes."]}}